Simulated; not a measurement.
{"formula": "AuTa2S6", "space_group": "C2/m", "property": "electric field gradients and quadrupole couplings", "method": {"name": "r²SCAN+rVV10", "program": "dft", "known_error": "These runs use's own PAW data, which differ from the ground state's."}, "notes": ["The gradients are for atoms at rest. Vzz is the tensor's principal value of largest size. A coupling is the size of eQVzz/h, for the isotope's tabulated quadrupole moment Q (Stone, IAEA, INDC(NDS)-0833, 2021). A site's number counts its element's sites in the structure's order.", "Spin–orbit coupling is left out, which can move the gradients at and beside Au and Ta. In our tests it moved some heavy elements' by next to nothing, and Bi's in Bi₂Se₃ by over half."], "caution": "Some of these results are doubtful; see the notes after them.", "structure": {"cell": {"a": 11.989, "b": 3.288, "c": 10.054, "beta": 115.42}, "sites": [["Au", "2a", 0, 0, 0], ["Ta", "4i", 0.3135, 0, 0.7036], ["S", "4i", 0.016, 0, 0.246], ["S", "4i", 0.2215, 0, 0.1329], ["S", "4i", 0.34, 0, 0.4585]], "relaxed_in": "r²SCAN+rVV10", "starting_structure": "a calculated one from the Alexandria database"}, "values": {"sites": {"Au": {"Vzz_1e21_V_per_m2": 14.9, "asymmetry": 0.21, "Vzz_axis": "along b", "isotope": "197Au", "quadrupole_coupling_size_MHz": 197, "highest_NQR_line_MHz": 99.2}, "Ta": {"Vzz_1e21_V_per_m2": -13.9, "asymmetry": 0.72, "isotope": "181Ta", "quadrupole_coupling_size_MHz": 1064, "highest_NQR_line_MHz": 215}, "S1": {"Vzz_1e21_V_per_m2": 11.4, "asymmetry": 0.23, "isotope": "33S", "quadrupole_coupling_size_MHz": 19.1, "highest_NQR_line_MHz": 9.63}, "S2": {"Vzz_1e21_V_per_m2": 10.4, "asymmetry": 0.17, "isotope": "33S", "quadrupole_coupling_size_MHz": 17.5, "highest_NQR_line_MHz": 8.78}, "S3": {"Vzz_1e21_V_per_m2": 1.99, "asymmetry": 0.12, "isotope": "33S", "quadrupole_coupling_size_MHz": 3.34, "highest_NQR_line_MHz": 1.68}}}, "ground_state": {"method": "r²SCAN+rVV10", "program": "dft", "energy_above_hull_meV_per_atom": 20, "magnetic_order": "none"}, "notes_on_the_results": {"notes": ["By Löwdin's projections in the DFT code, Au's d orbitals hold 9.41 electrons, and dxy + dx²−y² − (dxz + dyz)/2 − dz² is −0.33, with z along the axis of Vzz. These counts move charge from anions to cations, so they compare only between sites with like neighbours, and to about 0.03 electron. A positive imbalance makes Vzz more positive, but uneven p orbitals, which aren't counted, often outweigh it.", "The gradient at Au is less sure than the known error says. Those of linear gold(I) were 11 to 38% too small, and those of square-planar gold(III) up to 1.9 mm/s off, most of all where the measured one is near zero.", "At Ta, S1, S2 and S3, a coarser mesh of k-points may change the gradient by up to a quarter, or by 0.04 × 10²¹ V/m² where it is small."]}, "run_times": {"this_property": ["r²SCAN+rVV10 single point with electric field gradients (9 atoms, 2,541 k-points): 28 s on 16 vCPUs (Intel Xeon).", "r²SCAN+rVV10 single point with electric field gradients on a coarser k-mesh as a check (9 atoms, 1,152 k-points): 2.1 min on 4 vCPUs (Intel Xeon).", "r²SCAN+rVV10 single point (9 atoms, 525 k-points): 13 s on 16 vCPUs (AMD EPYC).", "Together these used 20 vCPU-minutes."]}}